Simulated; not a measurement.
{"formula": "Zr3Cu4Ga2", "space_group": "C2/m", "property": "Bader charges", "method": {"name": "r²SCAN, with Bader's analysis of the density", "program": "our DFT code", "known_error": "In our tests on over 100 crystals, our DFT code's and VASP's mean charges of an element differed by 0.01 e in the median, and by about 0.3 e at most, in perchlorates, where our DFT code's match a calculation with all the electrons."}, "notes": ["Sites are numbered by element in the order of the structure's list, and are given only where an element's atoms differ by 0.05 e or more.", "A Bader charge is not an oxidation state: in a salt it's usually smaller, and in an alloy it also counts how the atoms share the space.", "Our own script averages the atoms' charges, and gives any maximum of the density on a bond between two like atoms of a non-metal or metalloid to those atoms.", "Electrons between the atoms, as in an electride, count as an atom's unless the density has a maximum there."], "values": {"mean_charges_e": {"Zr": 1.52, "Cu": -0.77, "Ga": -0.74}, "charges_of_unlike_sites_e": {"Cu1": -0.72, "Cu2": -0.82}, "mean_basin_volumes_Å3": {"Zr": 14.7, "Cu": 16.3, "Ga": 18.0}}, "structure": {"cell": {"a": 9.708, "b": 4.174, "c": 7.978, "beta": 115.85}, "sites": [["Zr", "2a", 0, 0, 0], ["Zr", "4i", 0.3424, 0, 0.3201], ["Cu", "4i", 0.0862, 0, 0.4207], ["Cu", "4i", 0.291, 0, 0.957], ["Ga", "4i", 0.3783, 0, 0.7136]], "relaxed_in": "r²SCAN", "starting_structure": "a calculated one from the Alexandria database"}, "ground_state": {"method": "r²SCAN", "program": "our DFT code", "energy_above_hull_meV_per_atom": 59, "magnetic_order": "none"}, "run_times": {"this_property": ["Our DFT code, r²SCAN single point with Bader charges (9 atoms, 675 k-points): 20 s on 16 vCPUs (AMD EPYC)."]}}